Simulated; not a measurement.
{"formula": "Rb2MnSbF6", "space_group": "I4/mmm", "property": "relaxed structure and formation energy", "method": {"name": "r²SCAN+U (U = 1.7 eV on Mn)", "program": "dft", "known_error": "On oxides and halides with a U in our tests, it missed measured formation enthalpies by 0.03 eV per atom and volumes by 1% on average. Its competing phases and elements may have used any of our builds. Put on one zero, their energies agreed within 0.13 meV per atom in nine of ten, but about one magnetic run in fifty ended in another state."}, "notes": ["A learned potential took the relaxation's first steps, and DFT finished it. No distortion of lower symmetry was looked for, except any that an order of spins or orbitals brings, so the crystal may be unstable against one.", "The values with spin–orbit coupling rest on a further run, with no atom moved and the spins started along c. All the others leave it out.", "The hull is built from a list of measured and predicted phases of these elements, in the same method. Most of those were relaxed by a learned potential and then loosely by DFT, which in a few left the potential's cell as it was.", "The energies of the metals with a U, and of O₂, F₂ and Cl₂, each have a shift that is fitted to measured formation enthalpies.", "In our tests on fluorides of Cr and Co, the method favoured the metal's higher valence by about 0.2 eV per metal atom, which bears on the energy above the hull.", "A label such as F1 counts that element's sites, in the structure's order.", "The formation energy is relative to bcc Rb, Mn's fitted energy, rhombohedral Sb and F₂'s fitted energy.", "Our list of phases has no other structure of this formula, so none was compared.", "Its gap is called direct or indirect in the zone of the magnetic cell, which is twice as large as the crystal's primitive cell and folds its bands.", "In our tests on five chlorides and bromides, the gap in r²SCAN with a U was up to 1.5 eV too narrow. We have tested no fluoride, whose gap may be several eV too narrow.", "r²SCAN+U can choose the wrong magnetic order, or give one to a crystal that really has none."], "caution": "Some of these results are doubtful; see the notes after them.", "values": {"formation_energy_eV_per_atom": -2.602, "energy_above_hull_meV_per_atom": 227, "band_gap_eV": 1.48, "gap_is_direct": false, "least_direct_gap_eV": 1.54, "density_g_per_cm3": 4.03, "volume_Å3_per_atom": 19.0, "magnetic_order": "antiferromagnetic", "kind_of_order_is_decided_in_this_method": false, "net_moment_μB_per_formula_unit": 0.0, "formation_energy_with_spin_orbit_eV_per_atom": -2.6, "band_gap_with_spin_orbit_eV": 1.44, "dimensions_of_bonding": 3, "is_polar": false, "nearest_neighbours_Å": {"Mn–F": 2.03, "Sb–F": 2.18, "Rb–F": 3.09}, "neighbours": {"Rb": "12 F (4 at 3.09 and 8 at 3.34 Å) [distorted RbF₁₂ cuboctahedron]", "Mn": "6 F (2 at 2.03 and 4 at 2.13 Å) [MnF₆ octahedron]", "Sb": "4 F at 2.18 Å [SbF₄ square]", "F1": "1 Mn at 2.03 Å and 4 Rb at 3.09 Å", "F2": "1 Mn at 2.13 Å, 1 Sb at 2.18 Å (Mn–F–Sb 180°) and 4 Rb at 3.34 Å"}, "shortest_distances_of_other_pairs_Å": {"Rb–Mn": 3.98, "Rb–Sb": 3.98}, "lowest_mixture_of_other_formulas": [{"formula": "RbMnF3", "space_group": "Pm-3m", "share_of_atoms": 0.5, "formation_energy_eV_per_atom": -3.043, "structure_is_from": "the Materials Project"}, {"formula": "Rb2SbF5", "space_group": "Cmcm", "share_of_atoms": 0.267, "formation_energy_eV_per_atom": -2.842, "structure_is_by_analogy": true}, {"formula": "RbSbF4", "space_group": "P2_1/m", "share_of_atoms": 0.2, "formation_energy_eV_per_atom": -2.753, "structure_is_by_analogy": true}, {"formula": "Sb", "share_of_atoms": 0.033}], "energy_above_that_mixture_meV_per_atom": 227}, "structure": {"cell": {"a": 6.096, "c": 10.226}, "sites": [["Rb", "4d", 0, 0.5, 0.25], ["Mn", "2a", 0, 0, 0], ["Sb", "2b", 0, 0, 0.5], ["F", "4e", 0, 0, 0.1984], ["F", "8h", 0.2466, 0.2466, 0]], "relaxed_in": "r²SCAN+U (U = 1.7 eV on Mn)", "before_relaxation": {"source": "a calculated one from the Alexandria database", "space_group": "I4/mmm", "cell": {"a": 6.533, "c": 8.842}, "sites": [["Rb", "4d", 0, 0.5, 0.25], ["Mn", "2a", 0, 0, 0], ["Sb", "2b", 0, 0, 0.5], ["F", "4e", 0, 0, 0.2488], ["F", "8h", 0.2294, 0.2294, 0]]}}, "notes_on_the_results": {"notes": ["The crystal's relaxation moved far from the starting structure.", "Through its 6 F, Mn shares corners with 4 Sb. Through its 4 F, Sb shares corners with 4 Mn. That count leaves out Rb.", "The magnetic order is undecided, since the orders that were compared may have ended in different structures or states.", "Against the structure on which the magnetic orders were first compared, the lowest one's relaxation strains the crystal by up to 10.9% and shifts atoms by up to 0.24 Å.", "Occupations of the d shells' natural orbitals, out of 1 for each spin, with U = 1.7 eV on Mn: Mn, majority 1.00 × 3, 0.98, 0.97 and minority 0.09, 0.06, 0.03 × 2, 0.02."]}, "run_times": {"relaxation_and_ground_state": ["The learned potential PET-OMat, first guess at the structure, which DFT may not use (10 atoms): 8 s on 4 vCPUs (AMD EPYC).", "r²SCAN+U single point, 11 runs (spin-polarised): from 10 s (10 atoms, 75 k-points, light settings) to 51 s (10 atoms, 6×6×6 k-mesh) on 4 vCPUs (Intel Xeon), summing to 3.9 min.", "r²SCAN+U single point, 7 runs (spin-polarised): from 10 s (20 atoms, 100 k-points) to 45 s (40 atoms, 32 k-points, light settings) on 16 vCPUs (Intel Xeon), summing to 2.1 min.", "r²SCAN+U search for the lowest filling of the orbitals (10 atoms, 16 k-points, spin-polarised, light settings): 18 s on 4 vCPUs (Intel Xeon).", "r²SCAN+U relaxation, 7 runs (spin-polarised): from 7 s (10 atoms, 4×4×4 k-mesh, 2 steps) to 28 s (20 atoms, 108 k-points, 8 steps) on 16 vCPUs (Intel Xeon), summing to 2.1 min.", "r²SCAN+U single point with band energies, 2 runs (20 atoms, 100 k-points, spin-polarised): 16 s (bands at 25 k-points) and 22 s (bands at 16 k-points) on 16 vCPUs (Intel Xeon).", "r²SCAN+U single point with band energies (20 atoms, 16 k-points, bands at 10 k-points, spin-polarised): 36 s on 4 vCPUs (Intel Xeon).", "r²SCAN+U+SOC single point with band energies (20 atoms, 16 k-points, bands at 10 k-points): 37 s on 16 vCPUs (Intel Xeon).", "Together these used 1.8 vCPU-hours."]}}